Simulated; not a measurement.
{"formula": "Cs2KAlCl6", "space_group": "Fm-3m", "property": "electric field gradients and quadrupole couplings", "method": {"name": "r²SCAN+rVV10", "program": "dft", "known_error": "In our tests on 74 crystals, 83 quadrupole couplings of various elements lay typically 10% from the measured ones, and within 25% four times in five, though small ones can be far off."}, "notes": ["The gradients are for atoms at rest. Vzz is the tensor's principal value of largest size. A coupling is the size of eQVzz/h, for the isotope's tabulated quadrupole moment Q (Stone, IAEA, INDC(NDS)-0833, 2021).", "The remaining notes are on the crystal's structure and ground state.", "The gap of a halide in r²SCAN+rVV10 is typically 25 to 35% too narrow, by our tests."], "structure": {"cell": {"a": 10.535}, "sites": [["Cs", "8c", 0.25, 0.25, 0.25], ["K", "4a", 0, 0, 0], ["Al", "4b", 0.5, 0.5, 0.5], ["Cl", "24e", 0.2789, 0, 0]], "relaxed_in": "r²SCAN+rVV10", "starting_structure": "a calculated one from the Open Quantum Materials Database"}, "values": {"sites": {"Cs": {"Vzz_1e21_V_per_m2": 0.0}, "K": {"Vzz_1e21_V_per_m2": 0.0}, "Al": {"Vzz_1e21_V_per_m2": 0.0}, "Cl": {"Vzz_1e21_V_per_m2": 10.0, "asymmetry": 0.0, "Vzz_axis": "along ⟨100⟩ (towards a neighbouring Al)", "isotope": "35Cl", "quadrupole_coupling_size_MHz": 19.8, "highest_NQR_line_MHz": 9.9}}}, "ground_state": {"method": "r²SCAN+rVV10", "program": "dft", "energy_above_hull_meV_per_atom": 0, "magnetic_order": "none"}, "notes_on_the_results": {"notes": ["Among the atoms of Cl, Vzz lies along 3 different directions.", "By Löwdin's projections, Cl's p orbital along the axis of Vzz holds 1.73 electrons, and the two across it 1.89 each on average. These counts move charge from anions to cations, so they compare only between sites with like neighbours, and to about 0.03 electron. In our tests an imbalance of under 0.2 electron followed the gradient poorly."]}, "run_times": {"this_property": ["r²SCAN+rVV10 single point with electric field gradients (10 atoms, 5×5×5 k-mesh): 10 s on 4 vCPUs (AMD EPYC).", "r²SCAN+rVV10 single point (10 atoms, 5×5×5 k-mesh): 11 s on 4 vCPUs (AMD EPYC).", "Together these used 84 vCPU-seconds."]}}